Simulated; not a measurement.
{"formula": "FeSb2O4", "space_group": "P4_2/mbc", "property": "a calculation that gave no result", "of": "the optical frequencies, with the atoms that move in each", "method": {"name": "lattice dynamics at Γ, starting from the crystal as relaxed in LAK", "program": "VASP 6.6.1", "in_general": "The harmonic frequencies at the zone centre of the primitive cell are calculated in the ground state's own method and magnetic order, for a metal or an insulator. They leave out the longitudinal shift, anharmonicity and the rest of the zone, so they can't show that a crystal is stable. Against 15 or more crystals' measurements, r²SCAN's and HSE06's highest frequency was typically 2 or 3% off, more if soft. Our DFT code gives the force constants, or VASP the forces on displaced atoms, from which our own scripts take them. The scripts impose the crystal's symmetry and the acoustic sum rule, and find the modes."}, "notes": ["Its times may leave out other runs that it had begun."], "structure": {"cell": {"a": 8.789, "c": 5.976}, "sites": [["Fe", "4d", 0, 0.5, 0.25], ["Sb", "8h", 0.1654, 0.177, 0], ["O", "8g", 0.1803, 0.6803, 0.25], ["O", "8h", 0.1337, 0.3978, 0]], "relaxed_in": "LAK", "starting_structure": "a measured one from the Crystallography Open Database"}, "notes_on_the_results": {"notes": ["It was stopped before it finished."]}, "run_times": {"this_calculation": ["VASP, LAK forces in one displaced cell for Γ phonons (28 atoms, 90 k-points, spin-polarised): 2.8 h on 16 vCPUs (AMD EPYC).", "VASP, LAK forces in one displaced cell for Γ phonons, unfinished (28 atoms, 90 k-points, spin-polarised): 4.0 h on 16 vCPUs (AMD EPYC).", "Together these used 109 vCPU-hours."]}}